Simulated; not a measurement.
{"material": "amorphous SiO₂/largely crystalline HfO₂ with an oxide layer of 75% Mg and 25% Ga", "family": "dipole layers between amorphous silica and largely crystalline hafnia", "design": {"dopant": "Ga", "codopant": "Mg", "share": 75}, "added_cations_1e14_per_cm2": {"Ga": 1.81, "Mg": 5.44}, "method": "Learned potentials made this structure. NEP89 quenched the two films, and PET-MAD relaxed them, and then, with every mass set to 25 u, melted the middle of the stack at 5000 K, held it at 3200 K for 4.5 ps, cooled it to 1400 K in 9 ps and then to 100 K, and relaxed it. r²SCAN at 500 eV (PAW, Γ point, dipole correction) then relaxed it for up to 12 steps, towards 0.12 eV/Å. Atoms tagged 0 stayed where the potentials put them, and those tagged 2 moved as one body. The undoped stacks' and crystalline oxides' values were calculated beforehand in the DFT code, with the same PAW files. A threshold shift is the vacuum step of a blank, which is the same stack with a layer of HfO₂, less this stack's.", "check_against_measurements": "This method missed its check: for six elements, differences between mean shifts were 0.32 V off, where 0.25 was allowed and predicting no change gives 0.44. That supports a large change's direction, and not its size. The other quantities are unchecked. No measured shift was compared for Ga.", "limits": "There is no silicon channel, gate metal or fixed charge, and the layer was put at the interface by hand. The potentials have no explicit long-range electrostatics. PET-MAD's energies favour large dipoles more than r²SCAN's do, so it probably exaggerates differences between layers. The slab's free faces can set its gap. The melt's height is fixed by an assumed volume for each oxide, which the added thickness mostly repeats.", "note": "This is one small glass. Its step scatters from glass to glass by 0.6 to 1.2 V, depending on the layer, so only the mean of many is a prediction. A state's shares are as the DFT code divides it among the atoms, and another division would give other shares.", "zero_of_the_shifts": "The blank only adds HfO₂ to HfO₂, which should shift nothing, yet its vacuum step lies 0.26 ± 0.05 V from that of the stack with no layer, for an unknown cause. So the zero of these shifts is unsure by about that much, and those from the blank were mostly more negative than the measured ones. This layer's mean shift is negative from the blank and positive from the stack with no layer, so the calculation doesn't show which way it moves a threshold.", "threshold_shift_of_all_cells_V": {"mean": -0.257, "standard_error": 0.077, "cells": 128, "mean_from_the_stack_with_no_layer": 0.007}, "r2SCAN": {"vacuum_step_hafnia_less_silica_eV": -0.919, "slab_gap_eV": 3.903, "highest_filled_state_shares": {"O": 0.95, "Si": 0.0, "Hf": 0.05, "Mg": 0.0, "Ga": 0.0}, "lowest_empty_state_shares": {"O": 0.61, "Si": 0.07, "Hf": 0.1, "Mg": 0.08, "Ga": 0.15}, "threshold_shift_V": -0.986, "largest_force_left_eV_per_angstrom": 0.068, "dopants": {"Ga": {"effective_coordination_number": 4.36, "oxygen_bond_angstrom": 1.917, "share_of_its_oxygens_on_Si": 0.62, "share_of_its_oxygens_on_Hf": 0.5}, "Mg": {"effective_coordination_number": 3.97, "oxygen_bond_angstrom": 2.007, "share_of_its_oxygens_on_Si": 0.7, "share_of_its_oxygens_on_Hf": 0.6}}, "Si_O_Si_bridges": 38, "oxygens_on_one_Si": 20, "O_O_bonds": 0}, "structure_from_the_learned_potentials": {"cell_angstrom": [10.5, 10.5, 28.0], "elements": "O O O O O Si O Si O O O O Si O Si O Si O Si O O O O Si O Si Si Si O Si O O O Si O Si Si O Si Si O O Si O O Si O Si O O O O O O O Si Si O O O O Si O O O O O O Si O O Si O Hf O O O O Hf Hf O O Hf O O Hf O O Hf O Hf O O O O O Hf O Hf O O O O O O O Hf O O O Hf Hf Hf O O Hf O Hf Hf O O O Hf Hf Hf O O O O O O Hf Hf Hf O O Hf O O O O O O Hf O Mg O Mg O Mg Mg O O Mg Mg Ga O O Ga O O", "tags": "00010111010101100110000000010110111000000010110111001100010111111011110112222121121122112121222212112222122121122112121222111122211211121111121211111111111111111", "positions_angstrom": [[1.98, 3.914, 7.942], [7.871, 2.614, 8.06], [5.545, 5.747, 6.564], [4.981, 8.182, 10.305], [4.013, 0.08, 5.984], [8.389, 1.371, 12.176], [3.526, 5.431, 10.197], [1.158, 4.588, 15.726], [9.98, 6.447, 5.182], [8.41, 1.99, 10.676], [4.756, 4.007, 8.332], [5.332, 10.418, 11.717], [0.583, 4.335, 8.672], [7.293, 9.364, 9.882], [4.283, 9.271, 11.284], [0.914, 9.46, 8.922], [7.845, 2.907, 6.445], [3.919, 2.022, 16.454], [1.982, 0.064, 9.512], [8.814, 4.104, 5.924], [8.344, 1.584, 5.61], [6.611, 7.559, 8.241], [1.002, 4.284, 5.528], [5.262, 9.753, 6.6], [1.362, 9.98, 6.408], [8.335, 0.04, 6.132], [10.143, 5.045, 6.023], [8.129, 8.884, 11.199], [5.351, 8.254, 5.977], [3.221, 6.996, 15.818], [9.571, 8.146, 11.039], [2.798, 0.661, 8.236], [4.867, 3.523, 13.578], [5.888, 0.212, 13.229], [9.466, 2.129, 13.15], [9.176, 7.733, 5.821], [5.084, 4.227, 6.762], [10.095, 8.07, 7.117], [2.203, 3.553, 6.354], [0.196, 9.522, 7.473], [6.27, 3.27, 6.194], [4.989, 9.603, 8.187], [2.148, 2.341, 11.345], [9.394, 0.018, 7.387], [8.523, 10.228, 12.05], [4.291, 4.091, 9.896], [2.123, 1.965, 6.049], [0.803, 5.143, 11.545], [6.952, 1.414, 13.04], [5.568, 3.908, 10.945], [6.756, 10.362, 6.471], [8.835, 9.25, 5.203], [7.336, 4.502, 12.793], [1.652, 6.409, 12.18], [10.26, 2.956, 8.844], [2.582, 0.539, 6.636], [6.294, 7.138, 6.694], [2.959, 9.789, 10.561], [7.734, 7.048, 6.013], [7.158, 6.855, 14.671], [8.374, 4.528, 9.887], [5.758, 4.382, 12.491], [2.301, 5.726, 15.396], [1.251, 3.622, 11.893], [1.335, 1.225, 10.467], [10.331, 5.324, 7.625], [3.362, 2.801, 10.408], [0.764, 5.263, 9.964], [8.676, 3.054, 9.412], [2.463, 1.675, 12.818], [3.7, 4.014, 5.946], [5.993, 8.72, 9.138], [7.138, 2.121, 17.069], [1.885, 7.325, 21.29], [5.383, 0.642, 22.818], [0.135, 0.956, 20.991], [5.382, 3.45, 22.756], [10.443, 2.045, 17.001], [8.886, 2.075, 21.285], [5.365, 0.974, 17.616], [1.751, 0.506, 15.175], [1.883, 0.643, 22.813], [3.791, 8.605, 18.728], [7.286, 7.64, 11.913], [5.386, 8.703, 22.764], [5.386, 7.326, 21.294], [4.574, 0.53, 14.141], [1.069, 9.247, 13.323], [3.636, 9.991, 22.389], [1.876, 7.936, 19.184], [0.137, 9.993, 22.387], [7.394, 7.509, 17.018], [3.634, 0.957, 20.998], [8.885, 5.89, 22.815], [5.38, 5.889, 22.817], [7.139, 8.734, 20.812], [8.763, 0.929, 17.294], [0.135, 6.209, 20.996], [3.621, 2.34, 14.484], [5.492, 7.518, 19.182], [1.883, 5.889, 22.811], [3.634, 6.21, 20.995], [1.881, 3.45, 22.75], [7.134, 6.21, 21.002], [1.698, 2.127, 18.992], [3.628, 3.479, 20.8], [0.132, 4.739, 22.38], [10.299, 7.776, 16.892], [0.134, 8.73, 20.809], [8.9, 7.486, 19.182], [0.04, 3.379, 18.62], [3.631, 4.739, 22.382], [5.384, 2.075, 21.288], [5.531, 2.284, 19.072], [3.463, 10.371, 17.698], [7.136, 9.992, 22.394], [2.451, 8.334, 15.312], [1.884, 2.074, 21.282], [7.103, 8.753, 18.714], [1.888, 8.701, 22.759], [8.883, 3.451, 22.754], [0.13, 3.48, 20.797], [0.074, 7.709, 12.683], [7.848, 8.74, 15.387], [0.059, 8.699, 18.717], [8.825, 2.2, 19.087], [7.133, 3.484, 20.802], [7.135, 0.96, 21.004], [8.886, 8.702, 22.767], [10.239, 4.741, 15.011], [9.258, 10.289, 15.593], [7.133, 4.74, 22.386], [7.132, 3.587, 18.548], [2.006, 1.219, 17.203], [5.524, 10.005, 18.966], [8.89, 0.644, 22.815], [0.536, 9.168, 15.505], [1.028, 4.55, 17.34], [3.956, 8.411, 12.625], [6.923, 10.05, 16.815], [8.899, 4.626, 18.342], [3.643, 8.733, 20.808], [9.865, 5.521, 12.257], [8.886, 7.329, 21.295], [6.486, 9.327, 13.923], [8.079, 5.716, 11.303], [3.644, 7.175, 17.342], [0.698, 1.766, 14.026], [0.828, 10.059, 17.428], [9.09, 4.147, 13.593], [9.061, 6.348, 17.536], [9.565, 8.025, 14.375], [8.852, 9.986, 18.659], [3.567, 6.583, 11.646], [2.913, 9.711, 13.93], [6.135, 6.265, 16.184], [5.154, 5.919, 12.56], [6.29, 4.88, 17.289], [5.96, 7.381, 13.353], [1.825, 3.18, 15.086], [4.711, 6.886, 15.102]]}, "structure_after_r2SCAN": {"cell_angstrom": [10.5, 10.5, 28.0], "elements": "O O O O O Si O Si O O O O Si O Si O Si O Si O O O O Si O Si Si Si O Si O O O Si O Si Si O Si Si O O Si O O Si O Si O O O O O O O Si Si O O O O Si O O O O O O Si O O Si O Hf O O O O Hf Hf O O Hf O O Hf O O Hf O Hf O O O O O Hf O Hf O O O O O O O Hf O O O Hf Hf Hf O O Hf O Hf Hf O O O Hf Hf Hf O O O O O O Hf Hf Hf O O Hf O O O O O O Hf O Mg O Mg O Mg Mg O O Mg Mg Ga O O Ga O O", "tags": "00010111010101100110000000010110111000000010110111001100010111111011110112222121121122112121222212112222122121122112121222111122211211121111121211111111111111111", "positions_angstrom": [[1.98, 3.914, 7.942], [7.871, 2.614, 8.06], [5.545, 5.747, 6.564], [5.016, 8.192, 10.281], [4.013, 0.08, 5.984], [8.444, 1.412, 12.139], [3.508, 5.38, 10.2], [1.248, 4.683, 15.598], [9.98, 6.447, 5.182], [8.43, 2.018, 10.644], [4.756, 4.007, 8.332], [5.353, 10.479, 11.624], [0.583, 4.335, 8.672], [7.322, 9.429, 9.82], [4.32, 9.306, 11.232], [0.914, 9.46, 8.922], [7.845, 2.907, 6.445], [4.019, 2.042, 16.33], [1.98, 0.063, 9.508], [8.814, 4.104, 5.924], [8.344, 1.584, 5.61], [6.611, 7.559, 8.241], [1.002, 4.284, 5.528], [5.262, 9.753, 6.6], [1.362, 9.98, 6.408], [8.335, 0.04, 6.132], [10.143, 5.045, 6.023], [8.194, 8.941, 11.115], [5.351, 8.254, 5.977], [3.345, 7.047, 15.657], [9.636, 8.216, 10.914], [2.798, 0.661, 8.236], [4.936, 3.595, 13.519], [5.935, 0.259, 13.131], [9.515, 2.184, 13.106], [9.176, 7.733, 5.821], [5.084, 4.227, 6.762], [10.095, 8.07, 7.117], [2.203, 3.553, 6.354], [0.196, 9.522, 7.473], [6.27, 3.27, 6.194], [4.989, 9.603, 8.187], [2.162, 2.337, 11.304], [9.394, 0.018, 7.387], [8.593, 10.268, 11.995], [4.294, 4.058, 9.886], [2.123, 1.965, 6.049], [0.866, 5.164, 11.507], [7.004, 1.455, 12.978], [5.59, 3.862, 10.895], [6.756, 10.362, 6.471], [8.835, 9.25, 5.203], [7.397, 4.524, 12.701], [1.721, 6.433, 12.116], [10.26, 2.956, 8.844], [2.582, 0.539, 6.636], [6.294, 7.138, 6.694], [2.968, 9.783, 10.541], [7.734, 7.048, 6.013], [7.247, 6.885, 14.486], [8.391, 4.561, 9.842], [5.821, 4.412, 12.405], [2.339, 5.851, 15.215], [1.285, 3.635, 11.843], [1.322, 1.218, 10.454], [10.331, 5.324, 7.625], [3.374, 2.756, 10.351], [0.778, 5.292, 9.932], [8.681, 3.078, 9.395], [2.518, 1.687, 12.76], [3.7, 4.014, 5.946], [6.023, 8.743, 9.12], [7.307, 2.104, 16.874], [2.062, 7.299, 21.084], [5.559, 0.616, 22.611], [0.311, 0.93, 20.785], [5.558, 3.423, 22.549], [10.597, 2.072, 16.785], [9.062, 2.049, 21.078], [5.517, 0.952, 17.424], [1.852, 0.562, 15.055], [2.059, 0.617, 22.606], [3.965, 8.572, 18.537], [7.357, 7.698, 11.817], [5.563, 8.676, 22.557], [5.562, 7.3, 21.088], [4.645, 0.588, 14.056], [1.192, 9.227, 13.223], [3.812, 9.965, 22.183], [2.051, 7.914, 18.973], [0.313, 9.967, 22.181], [7.565, 7.497, 16.817], [3.811, 0.931, 20.791], [9.062, 5.864, 22.608], [5.556, 5.863, 22.611], [7.315, 8.708, 20.606], [8.935, 0.916, 17.128], [0.311, 6.183, 20.789], [3.684, 2.404, 14.385], [5.672, 7.492, 18.98], [2.06, 5.863, 22.604], [3.811, 6.184, 20.788], [2.058, 3.424, 22.544], [7.31, 6.184, 20.796], [1.839, 2.12, 18.819], [3.804, 3.453, 20.594], [0.308, 4.712, 22.173], [10.508, 7.737, 16.704], [0.311, 8.704, 20.603], [9.07, 7.444, 18.968], [0.192, 3.382, 18.428], [3.807, 4.713, 22.175], [5.56, 2.049, 21.082], [5.702, 2.258, 18.871], [3.611, 10.333, 17.523], [7.312, 9.966, 22.187], [2.632, 8.439, 15.243], [2.06, 2.048, 21.075], [7.27, 8.727, 18.52], [2.064, 8.674, 22.552], [9.06, 3.425, 22.547], [0.306, 3.454, 20.59], [0.144, 7.746, 12.547], [7.947, 8.763, 15.196], [0.218, 8.655, 18.527], [8.995, 2.178, 18.887], [7.309, 3.458, 20.596], [7.311, 0.934, 20.797], [9.063, 8.676, 22.56], [10.269, 4.822, 14.988], [9.393, 10.294, 15.41], [7.309, 4.714, 22.18], [7.285, 3.572, 18.336], [2.162, 1.181, 17.076], [5.684, 9.987, 18.767], [9.066, 0.617, 22.608], [0.653, 9.168, 15.359], [1.197, 4.606, 17.214], [4.043, 8.442, 12.58], [7.07, 10.042, 16.631], [9.048, 4.605, 18.14], [3.82, 8.707, 20.601], [9.924, 5.568, 12.203], [9.062, 7.303, 21.089], [6.539, 9.369, 13.792], [8.129, 5.775, 11.242], [3.852, 7.114, 17.166], [0.727, 1.857, 14.043], [0.926, 10.072, 17.281], [9.127, 4.225, 13.548], [9.24, 6.308, 17.278], [9.664, 8.02, 14.238], [9.004, 9.953, 18.466], [3.62, 6.619, 11.567], [3.002, 9.802, 13.83], [6.256, 6.279, 16.01], [5.248, 5.956, 12.395], [6.448, 4.855, 17.06], [5.982, 7.427, 13.238], [1.912, 3.304, 14.918], [4.814, 6.889, 14.909]]}, "run_times": ["melt and quench of 2 cells with the learned potential PET-MAD, 64 runs (161 atoms): 2,047 to 5,762 s each on 4 vCPUs (AMD EPYC, Intel Xeon).", "r²SCAN relaxation, 128 runs (161 atoms): 95 to 1,109 s each on 16 vCPUs (AMD EPYC, Intel Xeon).", "HSE06 single point, 4 runs (161 atoms): 437 to 727 s each on 16 vCPUs (AMD EPYC, Intel Xeon)."]}